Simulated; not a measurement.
{"formula": "Ir3Si7", "space_group": "Im-3m", "property": "surface energy and band edges", "of": {"face": "(1 1 0)", "terminations": ["IrSi, with Si at 0.96 Å beneath it as cut", "Si, with IrSi2 at 1.48 Å beneath it as cut"]}, "method": {"name": "r²SCAN on a slab, with HSE06 for the band edges that are marked so", "program": "dft", "known_error": "In our tests on ten faces, ionisation energies were on average 0.4 eV off in HSE06 and 0.8 in r²SCAN, and up to 1.1 and 1.7 too low (MgO), and seven faces' affinities 0.3 and 0.4 eV off on average, and up to 0.9 and 1.2; the surface energy is untested."}, "notes": ["The band edges given are the crystal's own.", "Broken Si–Si bonds may be left dangling, and a face that rebonds can have a far lower energy and other band edges.", "The surface stress is rough: in our test on one face of a metal, it went from 0.8 to 1.9 N/m with the mesh and the thickness.", "The slab's two sides differ, so its energy and stress are their means, and any pair of numbers is in the order of the terminations.", "The slab is bare and stoichiometric. A learned potential (PET-OMat) chose its cut and starting positions, from which r²SCAN relaxed it, with its middle held. A reconstruction may have been missed.", "The values leave out spin–orbit coupling.", "The remaining notes are on the crystal's structure and ground state.", "In an intermetallic compound, boride, carbide or silicide of a transition metal, the gap in r²SCAN can be too wide as well as too narrow."], "caution": "Some of these results are doubtful; see the notes after them.", "values": {"mean_surface_energy_J_per_m2": 1.87, "ionisation_energy_eV": [4.91, 4.78], "electron_affinity_eV": [4.39, 4.26], "ionisation_energy_hse06_eV": [4.96, 4.8], "electron_affinity_hse06_eV": [4.18, 4.02], "work_function_eV": [4.89, 4.75], "mean_tensile_surface_stress_averaged_over_directions_N_per_m": 0.3, "outer_atoms_move_out_from_slab_middle_A": [{"Si": -0.06, "Ir": -0.18}, {"Si": -0.08}]}, "structure": {"cell": {"a": 8.39}, "sites": [["Ir", "12e", 0.3385, 0, 0], ["Si", "12d", 0.25, 0, 0.5], ["Si", "16f", 0.1684, 0.1684, 0.1684]], "relaxed_in": "r²SCAN", "starting_structure": "a guess, made by putting other elements into another crystal's structure, and relaxing or resizing it with learned potentials", "slab": {"atoms": 60, "thickness_A": 17.8, "surface_cell": {"a": 7.27, "b": 7.27, "gamma": 109.5}}}, "ground_state": {"method": "r²SCAN", "program": "dft", "energy_above_hull_meV_per_atom": 60, "magnetic_order": "none"}, "notes_on_the_results": {"notes": ["The slab has no gap, because its faces have states of their own or charge passes between them. Moments or a larger reconstruction could open a gap and lower the energy.", "The band edges in HSE06 rest on its gap for the crystal, of 0.78 eV. In our tests on eight semiconductors of Ru or Ir, HSE06's gaps were 0.3 eV wider than measured on average, and r²SCAN's were the nearer in six.", "HSE06 was run on a mesh that is coarse for a slab with no gap, so its band edges are less sure.", "The cut breaks 20.1 Ir–Si (2.46 to 2.50 Å) bonds per nm², besides 8.0 Si–Si (2.83 Å) contacts, for the two new faces together.", "Another cut of this face gives 1.63 J/m²."]}, "run_times": {"this_property": ["The learned potential PET-OMat, first guess at the structure, which DFT may not use (20 atoms): 7 s on 4 vCPUs (AMD EPYC).", "The learned potential PET-OMat, screening and relaxations of candidate slabs, 3 runs (at most 128 atoms): from 1.8 min (1 face) to 5.0 min (7 faces) on 16 vCPUs (AMD EPYC), summing to 9.2 min.", "r²SCAN single point, 24 runs: from 11 s (100 atoms, 4 k-points, cell with vacuum) to 6.0 min (100 atoms, 40 k-points, cell with vacuum) on 16 vCPUs, summing to 47 min.", "r²SCAN single point, 4 runs: from 26 s (20 atoms, 96 k-points) to 48 s (40 atoms, 9 k-points, cell with vacuum) on 4 vCPUs (Intel Xeon), summing to 2.5 min.", "r²SCAN relaxation in a fixed cell, 15 runs (cell with vacuum): from 16 s (40 atoms, 16 k-points, 6 steps) to 4.7 min (100 atoms, 20 k-points, 8 steps) on 16 vCPUs, summing to 25 min.", "HSE06 single point with band energies (20 atoms, 4×4×4 k-mesh, bands at 2 k-points): 42 s on 16 vCPUs (AMD EPYC).", "r²SCAN single point with band energies (20 atoms, 4×4×4 k-mesh, bands at 1 k-point): 9 s on 4 vCPUs (Intel Xeon).", "HSE06 single point, 5 runs (cell with vacuum): from 93 s (60 atoms, 6 k-points) to 6.6 min (80 atoms, 6 k-points) on 16 vCPUs, summing to 17 min.", "Together these used 27 vCPU-hours.", "These runs were for 6 cuts of its faces together."]}}